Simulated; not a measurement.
{"formula": "As2Se3", "space_group": "P-1", "property": "point defect", "of": {"defect": "Al on As's site", "site_is_one_of": [["As", "2i", 0.0573, 0.1292, 0.1643], ["As", "2i", 0.1786, 0.8173, 0.3373], ["As", "2i", 0.3925, 0.6878, 0.6667], ["As", "2i", 0.3942, 0.3701, 0.8275]]}, "method": {"name": "HSE06 supercell at one k-point, with the atoms held where r²SCAN+rVV10 left them after a search in PBEsol, and corrected for its size", "program": "VASP 6.6.1, with our DFT code for the band gap and the permittivities, and pydefect 0.10.1 for the correction"}, "notes": ["Only the nearest neighbours are listed, so longer bonds may be left out.", "The remaining notes are on the crystal's structure and ground state.", "The gap in r²SCAN+rVV10 is typically 20 to 30% too narrow, by our tests."], "structure": {"cell": {"a": 6.063, "b": 9.103, "c": 10.547, "alpha": 102.12, "beta": 102.63, "gamma": 89.73}, "sites": [["As", "2i", 0.0573, 0.1292, 0.1643], ["As", "2i", 0.1786, 0.8173, 0.3373], ["As", "2i", 0.3925, 0.6878, 0.6667], ["As", "2i", 0.3942, 0.3701, 0.8275], ["Se", "2i", 0.0545, 0.2848, 0.8804], ["Se", "2i", 0.0854, 0.0779, 0.3829], ["Se", "2i", 0.2316, 0.3792, 0.2438], ["Se", "2i", 0.2604, 0.4275, 0.6104], ["Se", "2i", 0.3219, 0.7824, 0.8853], ["Se", "2i", 0.4955, 0.881, 0.2551]], "relaxed_in": "r²SCAN+rVV10", "starting_structure": "a guess, made by putting other elements into another crystal's structure, and relaxing or resizing it with learned potentials"}, "values": {"host_band_gap_eV": 1.9, "stable_charges": [0, -1, -2], "further_charges_may_be_stable": true, "transition_levels": [{"charges": "0/-1", "above_valence_band_eV": 1.19, "below_conduction_band_eV": 0.71}, {"charges": "-1/-2", "above_valence_band_eV": 1.61, "below_conduction_band_eV": 0.3}]}, "ground_state": {"method": "r²SCAN+rVV10", "program": "our DFT code", "energy_above_hull_meV_per_atom": 21, "magnetic_order": "none"}, "notes_on_the_results": {"notes": ["Charges from 0 to −2 were calculated, in a supercell of 60 atoms whose images lie 11.0 Å apart. There, at one mean-value k-point, away from Γ, VASP relaxed twelve defect structures with PBEsol, and then, with r²SCAN+rVV10, the best at each charge that the defect held. A relaxation stops, often at its first step in the second functional, once it is predicted to gain under 4 meV more in the first or 8 meV in the second, and that gain is counted. One that runs out of steps may have up to 50 meV left. The size correction (after Kumagai and Oba) uses a static permittivity of 7.2 to 10.2 by axis. Of the four sites that As has, only three were calculated.", "VASP then ran HSE06 on three of the defect's structures and on the perfect cell, with the atoms held. Those are the states that were stable in r²SCAN or might become so, and the hybrid hasn't tested any other charge. The valence-band top is the perfect cell's highest level, moved by r²SCAN's step from its k-point to the true top, and the gap of 1.9 eV is HSE06's by our DFT code.", "As the Fermi level rises through the gap, the defect's charge goes from 0 to −1, then −2. (0/−1) lies 1.19 eV above the valence-band top and 0.71 eV below the conduction-band bottom. (−1/−2) lies 1.61 eV above the valence-band top and 0.30 eV below the conduction-band bottom. No positive state was found to be stable in the gap.", "Counting from the valence-band top, the study from r²SCAN+rVV10's energies, in the same gap, has (0/−1) at 1.06 eV; (−1/−2) at 1.50 eV.", "At a charge of −2, it has 4 Se at 2.32 to 2.38 Å, where As had 3 Se at 2.41 Å, and lies 0.7 Å off the site, and one Se atom has moved 1.9 Å towards the defect's site. At a charge of −1, with one unpaired electron and 64% of the atoms' spin on one As, it has 4 Se at 2.39 Å, where As had 3 Se at 2.41 Å, and lies 0.5 Å off the site, and one Se atom has moved 1.3 Å towards the defect's site. At a charge of 0, it has 3 Se at 2.30 Å, where As had 3 Se at 2.41 Å, and lies 0.9 Å off the site.", "It didn't settle on every site, so a lower one may have been missed. No run was made at a positive charge, since the search stops where PBEsol shows no level of the defect's own for more holes, so such a state isn't ruled out. That near the conduction-band bottom, and at so high a charge, (−1/−2) may not lie in the gap at all, given the error of the correction for the cell's size.", "The remaining notes are on the crystal's structure and ground state.", "The crystal lies 21 meV per atom above another structure of this formula, a measured one (COD 9011471) in space group P2_1/c."], "on_the_method": {"known_error": "This sort of defect wasn't checked systematically, but donors' levels deeper than 0.1 eV were 0.3 eV from measured ones on average, and anion vacancies' 0.5 eV."}}, "run_times": {"this_property": ["Our DFT code, r²SCAN single point (20 atoms, 24 k-points): 25 s on 4 vCPUs (AMD EPYC).", "Our DFT code, r²SCAN single point (20 atoms, 72 k-points): 20 s on 16 vCPUs (AMD EPYC).", "Our DFT code, r²SCAN single point with band energies, 3 runs (20 atoms, 24 k-points): from 15 s (bands at 15 k-points) to 26 s (bands at 84 k-points) on 16 vCPUs (AMD EPYC), summing to 61 s.", "Our DFT code, HSE06 single point with band energies (20 atoms, 30 k-points, bands at 4 k-points): 6.8 min on 32 vCPUs (Intel Xeon).", "Our DFT code, r²SCAN single point with band energies (20 atoms, 45 k-points, bands at 4 k-points): 17 s on 16 vCPUs (Intel Xeon).", "Our DFT code, r²SCAN DFPT Γ-point phonons, permittivity and Born charges with their ground state (20 atoms, 36 k-points, further k-points of its own for the field's response): 4.5 min on 16 vCPUs (Intel Xeon).", "pydefect, finite-size charge corrections, 12 runs: 2 to 3 s each on 4 vCPUs (AMD EPYC), summing to 28 s.", "Its runs, timed or not, include those on the perfect crystal, and the semilocal search for the defect's structures."]}}